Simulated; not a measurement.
{"formula": "HfPd6Zn5", "space_group": "Cmmm", "property": "plasma frequency and Fermi velocity", "method": {"name": "r²SCAN", "program": "The DFT code and BoltzTraP2 26.3.1", "known_error": "In our tests on 28 metals, its plasma frequencies missed the measured ones by 13% in the median and were mostly too high, most of all in the magnets Fe and FeSn, at 1.7 and 2.6 times the measured."}, "notes": ["BoltzTraP2 interpolated the bands from 1367 irreducible k-points. The sums over the Fermi surface are at 300 K, without spin–orbit coupling. The plasma frequency is Drude's, unscreened. All electrons are taken to have one mean free path λ, which isn't calculated. Correlations that make electrons heavier are left out."], "structure": {"cell": {"a": 4.076, "b": 12.155, "c": 7.075}, "sites": [["Hf", "2a", 0, 0, 0], ["Pd", "4l", 0, 0.5, 0.2552], ["Pd", "8n", 0, 0.1686, 0.257], ["Zn", "2d", 0, 0, 0.5], ["Zn", "4i", 0, 0.3275, 0], ["Zn", "4j", 0, 0.337, 0.5]], "relaxed_in": "r²SCAN", "starting_structure": "a calculated one from the Alexandria database"}, "values": {"plasma_frequency_eV": 4.6, "rms_fermi_velocity_1e5_m_per_s": 6.89, "resistivity_times_mean_free_path_1e-16_ohm_m2": 16.7, "lowest_plasma_frequency_eV": 2.89, "highest_plasma_frequency_eV": 6.07, "resistivity_times_mean_free_path_along_best_axis_1e-16_ohm_m2": 10.0, "resistivity_times_mean_free_path_along_worst_axis_1e-16_ohm_m2": 38.3}, "ground_state": {"method": "r²SCAN", "program": "dft", "energy_above_hull_meV_per_atom": 16, "magnetic_order": "none"}, "notes_on_the_results": {"notes": ["The plasma frequency is 6.07 eV along c, 4.29 along a and 2.89 along b, with a root mean square of 4.60. On their own k-mesh, these sums have 0.25 states per eV and atom at the Fermi level.", "The resistivity times λ is 10.0 × 10⁻¹⁶ Ω m² along c, 18.8 along a and 38.3 along b, with a harmonic mean of 16.7."]}, "run_times": {"this_property": ["r²SCAN single point with band energies, 8 runs (12 atoms, 240 k-points): from 12 s (bands at 88 k-points) to 27 s (bands at 320 k-points) on 16 vCPUs (AMD EPYC), summing to 3.0 min.", "BoltzTraP2, band interpolation and Boltzmann transport, 4 runs (12 atoms, 7 bands): from 9 s (204 irreducible k-points) to 16 s (1,367 irreducible k-points) on 4 vCPUs (AMD EPYC), summing to 46 s.", "Together these used 51 vCPU-minutes."]}}